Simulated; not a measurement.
{"material": "In₀.₁₈₇₅Al₀.₈₁₂₅N/In₀.₀₆₂₅Al₀.₁₈₇₅Ga₀.₇₅N on GaN(0001)", "family": "junctions of wurtzite nitrides and oxides", "design": {"substrate": "GaN", "face": "0001", "first": "In0.1875Al0.8125N", "second": "In0.0625Al0.1875Ga0.75N"}, "junction": "In₀.₁₈₇₅Al₀.₈₁₂₅N/In₀.₀₆₂₅Al₀.₁₈₇₅Ga₀.₇₅N on GaN(0001)", "substrate": "GaN", "face": "0001", "method": "VASP 6.6.1, with our DFT code for larger cells. Each layer is strained to the substrate's lattice and relaxed in r²SCAN+rVV10. Its band edges are HSE06's, plus the shift that spin–orbit coupling gives the valence edge in r²SCAN. A superlattice of the two, relaxed in r²SCAN, lines them up. An alloy's conduction edge is the centre of its lowest unfolded valley. For the first layer, our DFT code then relaxed the small cell and several random ones of 256 atoms in r²SCAN+rVV10, under the same strain, and calculated their levels in HSE06. The random cells' mean edges take the place of the small cell's. They are lined up with that cell by the mean potential at their atoms. The two programs' energies are matched at the small cell's highest filled and lowest empty levels, and our DFT code's unfolded weights are scaled to match VASP's in the small cell. The superlattice, the spin–orbit shift and the structures that are shown are the small cell's.", "check_against_measurements": {"summary": "Against ten measured wurtzite junctions, all with GaN or ZnO as one side, changes in the barrier for holes were worse than predicting none. That comes from ScAlN on GaN, which missed a second-hand value (Jin et al., 2020, as quoted by Lonergan et al., 2026) by 0.79 eV. Our DFT code gives the same barrier within 0.01, and the cause is unchecked. Scandium was left out of these rules after that was seen. The other nine missed by 0.07 on average, where their measured barriers average only 0.11 and none is over 0.25, so they miss the bar too. Of four barriers for electrons, two came out at about half the measured value, and one at over twice it. Larger barriers are unchecked, and the gaps weren't scored.", "properties": {"barrier for electrons": {"bar": "missed, with only four measured junctions against the six needed, which were 0.18 eV off on barriers that average 0.33", "least_change_taken_as_resolved": "0.35 eV"}, "barrier for holes": {"bar": "missed, with an error in a change of 0.25 eV, or 0.09 without one junction with scandium, where predicting no change has 0.17 and the bar is half of that", "least_change_taken_as_resolved": "0.35 eV"}}, "failed": {"barrier for holes, counting one junction with scandium, which was then left out of the family": "an error in a change of 0.25 eV, against a bar of 0.09 and 0.17 for predicting no change"}}, "limits": "The atoms are at rest and the interfaces abrupt. Each layer is taken as coherent and uniform, whether or not it could be grown so. This method's gaps are mostly too small, by up to about 0.3 eV in cubic III–V compounds, 0.5 in cubic II–VI ones and 0.9 in ZnO, so it can close a narrow gap that is really open. On this polar face the layers' polarisation gives them fields. The barriers are the steps at the interfaces, without those. In the first layer, the small cell lines indium up in a chain, which tends to lift and split its top valence levels. That is why the edges are from larger cells. The splitting and the structures that are shown, the superlattice's too, have the chain, and aren't the random alloy's. The random cells' standard errors are only from the scatter between them, and their edges aren't known to have converged with their size. In the first layer, the highest level of some random cells is a tail state with little of Γ's weight, and their band itself lies lower. The alloy of the second layer has only its small cell. An alloy's small cell can split its top valence bands without any strain, which lifts its valence edge. The small cell also mixes the valleys, so the conduction edge can lie 0.3 eV or more above the cell's lowest level, and is then uncertain by about 0.1. The line-up is the mean over two cuts of the alloy's cell, of which the first is shown. The check against measurements was made without the larger cells, so it doesn't test that step.", "definition": "A barrier is the step in energy that a carrier meets in passing from the first layer into the second, as the mean of the superlattice's two interfaces. For electrons it is the second layer's conduction edge less the first's, and for holes the first layer's valence edge less the second's.", "barriers_eV": {"HSE06": {"electrons": -0.286, "holes": -0.309}, "HSE06 with spin–orbit coupling": {"electrons": -0.286, "holes": -0.308}}, "alignment_as_calculated": "of type I, with both carriers in the second layer, though its smaller barrier is near enough to zero for the method's error to change the type", "fields_along_0001_in_the_superlattices_layers_MV_per_cm": [2.4, -1.5], "first_layer": {"material": "In0.1875Al0.8125N", "cell": "one special quasirandom structure of 32 atoms, and 12 random cells of 256 for its edges", "unstrained_a_by_Vegards_law_A": 3.184, "mean_strain_in_plane_percent": -0.06, "strain_along_growth_axis_percent": 0.4, "mean_tensile_stress_in_plane_GPa": 0.3, "mean_bond_lengths_A": {"Al–N": 1.908, "In–N": 2.101}, "band_gap_eV": {"HSE06": 3.904, "HSE06 with spin–orbit coupling": 3.908}, "standard_errors_of_the_random_cells_mean_eV": {"valence_edge": 0.02, "conduction_edge": 0.005, "gap": 0.024}, "small_cells_HSE06_valleys_above_its_own_conduction_edge_eV": {"Γ": [0.0], "U": [1.66, 1.71, 1.66], "K": [2.11], "M": [2.46, 2.54, 2.46]}, "small_cells_r2SCAN_splitting_of_top_two_valence_bands_by_strain_and_its_low_symmetry_eV": 0.318, "small_cells_own_highest_level_above_the_valence_edge_eV": 0.244, "structure_before_relaxing": {"cell_A": [[6.364, 0.0, 0.0], [-3.182, 5.511, 0.0], [0.0, 0.0, 10.224]], "symbols": ["In", "N", "Al", "N", "Al", "N", "Al", "N", "Al", "N", "Al", "N", "Al", "N", "Al", "N", "In", "N", "Al", "N", "Al", "N", "Al", "N", "Al", "N", "In", "N", "Al", "N", "Al", "N"], "positions_A": [[0.0, 1.837, 1.278], [0.0, 1.837, 3.195], [1.591, 0.919, 3.834], [1.591, 0.919, 0.639], [0.0, 1.837, 6.39], [0.0, 1.837, 8.307], [1.591, 0.919, 8.946], [1.591, 0.919, 5.751], [-1.591, 4.593, 1.278], [-1.591, 4.593, 3.195], [0.0, 3.674, 3.834], [0.0, 3.674, 0.639], [-1.591, 4.593, 6.39], [-1.591, 4.593, 8.307], [0.0, 3.674, 8.946], [0.0, 3.674, 5.751], [3.182, 1.837, 1.278], [3.182, 1.837, 3.195], [4.773, 0.919, 3.834], [4.773, 0.919, 0.639], [3.182, 1.837, 6.39], [3.182, 1.837, 8.307], [4.773, 0.919, 8.946], [4.773, 0.919, 5.751], [1.591, 4.593, 1.278], [1.591, 4.593, 3.195], [3.182, 3.674, 3.834], [3.182, 3.674, 0.639], [1.591, 4.593, 6.39], [1.591, 4.593, 8.307], [3.182, 3.674, 8.946], [3.182, 3.674, 5.751]]}, "structure_after_relaxing": {"cell_A": [[6.364, 0.0, 0.0], [-3.182, 5.511, 0.0], [0.0, 0.0, 10.261]], "symbols": ["In", "N", "Al", "N", "Al", "N", "Al", "N", "Al", "N", "Al", "N", "Al", "N", "Al", "N", "In", "N", "Al", "N", "Al", "N", "Al", "N", "Al", "N", "In", "N", "Al", "N", "Al", "N"], "positions_A": [[-0.0, 1.834, 1.306], [-0.0, 1.836, 3.461], [1.603, 0.891, 3.937], [1.574, 0.777, 0.466], [-0.0, 1.843, 6.389], [-0.0, 1.852, 8.305], [1.583, 0.904, 8.876], [1.594, 0.895, 5.847], [-1.572, 4.61, 1.198], [-1.461, 4.681, 3.131], [0.0, 3.717, 3.866], [0.0, 3.8, 0.558], [-1.576, 4.587, 6.458], [-1.58, 4.581, 8.331], [0.0, 3.685, 8.922], [-0.0, 3.694, 5.791], [3.182, 1.816, 1.251], [3.182, 1.692, 3.383], [4.761, 0.891, 3.937], [4.79, 0.777, 0.466], [3.182, 1.82, 6.452], [3.182, 1.837, 8.354], [4.781, 0.904, 8.876], [4.77, 0.895, 5.847], [1.572, 4.61, 1.198], [1.461, 4.681, 3.131], [3.182, 3.719, 3.877], [3.182, 3.816, 0.589], [1.576, 4.587, 6.458], [1.58, 4.581, 8.331], [3.182, 3.694, 8.915], [3.182, 3.674, 6.004]]}}, "second_layer": {"material": "In0.0625Al0.1875Ga0.75N", "cell": "one special quasirandom structure of 32 atoms", "unstrained_a_by_Vegards_law_A": 3.189, "mean_strain_in_plane_percent": -0.22, "strain_along_growth_axis_percent": 0.2, "mean_tensile_stress_in_plane_GPa": -0.9, "mean_bond_lengths_A": {"Al–N": 1.898, "Ga–N": 1.949, "In–N": 2.091}, "band_gap_eV": {"HSE06": 3.309, "HSE06 with spin–orbit coupling": 3.314}, "HSE06_valleys_above_conduction_edge_eV": {"Γ": [0.0], "U": [2.06, 2.03, 2.05], "K": [2.84], "M": [2.95, 2.95, 2.98]}, "r2SCAN_splitting_of_top_two_valence_bands_by_strain_and_the_cells_low_symmetry_eV": 0.058, "structure_before_relaxing": {"cell_A": [[6.364, 0.0, 0.0], [-3.182, 5.511, 0.0], [0.0, 0.0, 10.364]], "symbols": ["In", "N", "Ga", "N", "Ga", "N", "Ga", "N", "Ga", "N", "Ga", "N", "Al", "N", "Ga", "N", "Al", "N", "Ga", "N", "Ga", "N", "Ga", "N", "Ga", "N", "Al", "N", "Ga", "N", "Ga", "N"], "positions_A": [[0.0, 1.837, 1.295], [0.0, 1.837, 3.239], [1.591, 0.919, 3.886], [1.591, 0.919, 0.648], [0.0, 1.837, 6.477], [0.0, 1.837, 8.42], [1.591, 0.919, 9.068], [1.591, 0.919, 5.83], [-1.591, 4.593, 1.295], [-1.591, 4.593, 3.239], [0.0, 3.674, 3.886], [0.0, 3.674, 0.648], [-1.591, 4.593, 6.477], [-1.591, 4.593, 8.42], [0.0, 3.674, 9.068], [0.0, 3.674, 5.83], [3.182, 1.837, 1.295], [3.182, 1.837, 3.239], [4.773, 0.919, 3.886], [4.773, 0.919, 0.648], [3.182, 1.837, 6.477], [3.182, 1.837, 8.42], [4.773, 0.919, 9.068], [4.773, 0.919, 5.83], [1.591, 4.593, 1.295], [1.591, 4.593, 3.239], [3.182, 3.674, 3.886], [3.182, 3.674, 0.648], [1.591, 4.593, 6.477], [1.591, 4.593, 8.42], [3.182, 3.674, 9.068], [3.182, 3.674, 5.83]]}, "structure_after_relaxing": {"cell_A": [[6.364, 0.0, 0.0], [-3.182, 5.511, 0.0], [0.0, 0.0, 10.371]], "symbols": ["In", "N", "Ga", "N", "Ga", "N", "Ga", "N", "Ga", "N", "Ga", "N", "Al", "N", "Ga", "N", "Al", "N", "Ga", "N", "Ga", "N", "Ga", "N", "Ga", "N", "Al", "N", "Ga", "N", "Ga", "N"], "positions_A": [[0.004, 1.839, 1.306], [0.004, 1.841, 3.417], [1.613, 0.911, 3.927], [1.722, 0.882, 0.611], [0.001, 1.834, 6.477], [-0.002, 1.832, 8.444], [1.608, 0.901, 9.039], [1.602, 0.875, 5.877], [-1.586, 4.598, 1.294], [-1.622, 4.576, 3.261], [-0.002, 3.697, 3.938], [-0.003, 3.79, 0.584], [-1.604, 4.587, 6.465], [-1.61, 4.585, 8.357], [-0.008, 3.696, 9.023], [-0.033, 3.703, 5.888], [3.18, 1.828, 1.288], [3.179, 1.876, 3.209], [4.751, 0.914, 3.913], [4.644, 0.885, 0.623], [3.182, 1.852, 6.471], [3.181, 1.849, 8.409], [4.753, 0.909, 9.053], [4.763, 0.914, 5.855], [1.585, 4.596, 1.292], [1.622, 4.573, 3.267], [3.185, 3.67, 3.87], [3.184, 3.633, 0.672], [1.608, 4.585, 6.47], [1.606, 4.587, 8.414], [3.187, 3.672, 9.076], [3.22, 3.692, 5.779]]}}, "superlattice_before_relaxing": {"cell_A": [[6.364, 0.0, 0.0], [-3.182, 5.511, 0.0], [0.0, 0.0, 30.948]], "symbols": ["In", "N", "Al", "N", "Al", "N", "Al", "N", "Al", "N", "Al", "N", "Al", "N", "Al", "N", "In", "N", "Al", "N", "Al", "N", "Al", "N", "Al", "N", "In", "N", "Al", "N", "Al", "N", "In", "N", "Al", "N", "Al", "N", "Al", "N", "In", "N", "Al", "N", "Al", "N", "In", "N", "In", "N", "Ga", "N", "Ga", "N", "Ga", "N", "Ga", "N", "Ga", "N", "Al", "N", "Ga", "N", "Al", "N", "Ga", "N", "Ga", "N", "Ga", "N", "Ga", "N", "Al", "N", "Ga", "N", "Ga", "N", "In", "N", "Ga", "N", "Ga", "N", "Ga", "N", "Al", "N", "Ga", "N", "Ga", "N", "Al", "N"], "positions_A": [[-0.0, 1.834, 1.306], [-0.0, 1.836, 3.461], [1.603, 0.891, 3.937], [1.574, 0.777, 0.466], [0.0, 1.843, 6.389], [-0.0, 1.852, 8.305], [1.583, 0.904, 8.876], [1.594, 0.895, 5.847], [-1.572, 4.61, 1.198], [-1.461, 4.681, 3.131], [-0.0, 3.717, 3.866], [0.0, 3.8, 0.558], [-1.576, 4.587, 6.458], [-1.58, 4.581, 8.331], [0.0, 3.685, 8.922], [0.0, 3.694, 5.791], [3.182, 1.816, 1.251], [3.182, 1.692, 3.383], [4.761, 0.891, 3.937], [4.79, 0.777, 0.466], [3.182, 1.82, 6.452], [3.182, 1.837, 8.354], [4.781, 0.904, 8.876], [4.77, 0.895, 5.847], [1.572, 4.61, 1.198], [1.461, 4.681, 3.131], [3.182, 3.719, 3.877], [3.182, 3.816, 0.589], [1.576, 4.587, 6.458], [1.58, 4.581, 8.331], [3.182, 3.694, 8.915], [3.182, 3.674, 6.004], [-0.0, 1.834, 11.567], [-0.0, 1.836, 13.722], [1.603, 0.891, 14.198], [1.574, 0.777, 10.727], [-1.572, 4.61, 11.459], [-1.461, 4.681, 13.392], [-0.0, 3.717, 14.127], [0.0, 3.8, 10.818], [3.182, 1.816, 11.512], [3.182, 1.692, 13.644], [4.761, 0.891, 14.198], [4.79, 0.777, 10.727], [1.572, 4.61, 11.459], [1.461, 4.681, 13.392], [3.182, 3.719, 14.138], [3.182, 3.816, 10.85], [0.004, 1.839, 16.697], [0.004, 1.841, 18.808], [1.613, 0.911, 19.318], [1.722, 0.882, 16.002], [0.001, 1.834, 21.869], [-0.002, 1.832, 23.835], [1.608, 0.901, 24.43], [1.602, 0.875, 21.268], [-1.586, 4.598, 16.685], [-1.622, 4.576, 18.652], [-0.002, 3.697, 19.329], [-0.003, 3.79, 15.975], [-1.604, 4.587, 21.856], [-1.61, 4.585, 23.748], [-0.008, 3.696, 24.414], [-0.033, 3.703, 21.279], [3.18, 1.828, 16.679], [3.179, 1.876, 18.601], [4.751, 0.914, 19.304], [4.644, 0.885, 16.014], [3.182, 1.852, 21.862], [3.181, 1.849, 23.8], [4.753, 0.909, 24.444], [4.763, 0.914, 21.246], [1.585, 4.596, 16.683], [1.622, 4.573, 18.658], [3.185, 3.67, 19.262], [3.184, 3.633, 16.064], [1.608, 4.585, 21.861], [1.606, 4.587, 23.806], [3.187, 3.672, 24.467], [3.22, 3.692, 21.17], [0.004, 1.839, 27.068], [0.004, 1.841, 29.179], [1.613, 0.911, 29.689], [1.722, 0.882, 26.373], [-1.586, 4.598, 27.056], [-1.622, 4.576, 29.024], [-0.002, 3.697, 29.7], [-0.003, 3.79, 26.346], [3.18, 1.828, 27.05], [3.179, 1.876, 28.972], [4.751, 0.914, 29.675], [4.644, 0.885, 26.385], [1.585, 4.596, 27.055], [1.622, 4.573, 29.029], [3.185, 3.67, 29.633], [3.184, 3.633, 26.435]]}, "superlattice_after_relaxing": {"cell_A": [[6.364, 0.0, 0.0], [-3.182, 5.511, 0.0], [0.0, 0.0, 30.948]], "symbols": ["In", "N", "Al", "N", "Al", "N", "Al", "N", "Al", "N", "Al", "N", "Al", "N", "Al", "N", "In", "N", "Al", "N", "Al", "N", "Al", "N", "Al", "N", "In", "N", "Al", "N", "Al", "N", "In", "N", "Al", "N", "Al", "N", "Al", "N", "In", "N", "Al", "N", "Al", "N", "In", "N", "In", "N", "Ga", "N", "Ga", "N", "Ga", "N", "Ga", "N", "Ga", "N", "Al", "N", "Ga", "N", "Al", "N", "Ga", "N", "Ga", "N", "Ga", "N", "Ga", "N", "Al", "N", "Ga", "N", "Ga", "N", "In", "N", "Ga", "N", "Ga", "N", "Ga", "N", "Al", "N", "Ga", "N", "Ga", "N", "Al", "N"], "positions_A": [[-0.001, 1.835, 1.32], [-0.001, 1.835, 3.479], [1.598, 0.892, 3.963], [1.597, 0.772, 0.549], [-0.0, 1.844, 6.399], [0.0, 1.855, 8.299], [1.582, 0.906, 8.867], [1.592, 0.895, 5.86], [-1.579, 4.608, 1.257], [-1.467, 4.677, 3.171], [-0.001, 3.712, 3.892], [-0.001, 3.82, 0.643], [-1.574, 4.588, 6.468], [-1.576, 4.584, 8.328], [0.0, 3.686, 8.917], [-0.0, 3.694, 5.803], [3.181, 1.841, 1.315], [3.182, 1.694, 3.429], [4.765, 0.892, 3.963], [4.765, 0.771, 0.547], [3.182, 1.818, 6.461], [3.182, 1.838, 8.349], [4.783, 0.906, 8.867], [4.772, 0.895, 5.861], [1.576, 4.608, 1.257], [1.465, 4.678, 3.171], [3.181, 3.72, 3.92], [3.18, 3.826, 0.596], [1.574, 4.587, 6.468], [1.577, 4.584, 8.328], [3.182, 3.698, 8.899], [3.182, 3.675, 6.029], [0.001, 1.834, 11.555], [0.002, 1.835, 13.707], [1.627, 0.883, 14.138], [1.571, 0.781, 10.707], [-1.576, 4.612, 11.427], [-1.472, 4.676, 13.343], [0.002, 3.737, 14.065], [0.001, 3.8, 10.801], [3.183, 1.829, 11.463], [3.184, 1.707, 13.573], [4.741, 0.883, 14.14], [4.795, 0.781, 10.707], [1.578, 4.612, 11.427], [1.475, 4.676, 13.343], [3.183, 3.718, 14.129], [3.183, 3.825, 10.811], [0.004, 1.849, 16.678], [0.005, 1.833, 18.802], [1.611, 0.904, 19.335], [1.723, 0.861, 16.019], [0.003, 1.827, 21.877], [-0.002, 1.829, 23.837], [1.608, 0.9, 24.419], [1.599, 0.87, 21.279], [-1.564, 4.597, 16.752], [-1.609, 4.567, 18.701], [-0.0, 3.678, 19.358], [0.003, 3.811, 15.951], [-1.606, 4.581, 21.854], [-1.612, 4.587, 23.74], [-0.01, 3.696, 24.389], [-0.033, 3.692, 21.298], [3.184, 1.794, 16.725], [3.182, 1.85, 18.638], [4.759, 0.907, 19.327], [4.647, 0.861, 16.023], [3.181, 1.846, 21.859], [3.178, 1.846, 23.792], [4.75, 0.909, 24.428], [4.768, 0.911, 21.261], [1.569, 4.596, 16.756], [1.614, 4.565, 18.71], [3.187, 3.654, 19.269], [3.184, 3.627, 16.256], [1.611, 4.579, 21.857], [1.605, 4.587, 23.797], [3.185, 3.67, 24.442], [3.221, 3.684, 21.177], [-0.001, 1.849, 27.028], [-0.002, 1.864, 29.142], [1.607, 0.906, 29.597], [1.722, 0.887, 26.361], [-1.592, 4.595, 27.012], [-1.628, 4.572, 28.968], [-0.002, 3.724, 29.646], [-0.006, 3.797, 26.314], [3.179, 1.841, 27.023], [3.179, 1.901, 28.947], [4.752, 0.906, 29.595], [4.638, 0.89, 26.368], [1.585, 4.595, 27.007], [1.623, 4.572, 28.966], [3.179, 3.701, 29.608], [3.181, 3.635, 26.4]]}, "run_times": ["r²SCAN+rVV10 relaxation of the 32-atom cell in our DFT code (32 atoms): 11 s on 16 vCPUs (AMD EPYC).", "HSE06 levels of the 32-atom cell in our DFT code (32 atoms): 21 s on 16 vCPUs (AMD EPYC).", "r²SCAN+rVV10 relaxation of a random cell of 256 atoms in our DFT code, 12 runs (256 atoms): 112 to 418 s each on 32 vCPUs (AMD EPYC, Intel Xeon).", "HSE06 levels of a random cell of 256 atoms in our DFT code, 12 runs (256 atoms): 11 to 21 s each on one H200."]}